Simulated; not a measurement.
{"formula": "Na3RhCl6", "space_group": "P-31c", "property": "lattice thermal conductivity", "of": {"temperature_K": 300}, "method": {"name": "the phonons' Boltzmann equation with three-phonon, four-phonon and isotope scattering, and wave-like tunnelling between branches, on forces from r²SCAN", "program": "The DFT code, phono3py 4.13 and FourPhonon 1.3, with our own scripts for the force constants", "known_error": "In our test of r²SCAN near 300 K on 7 crystals with such strongly damped phonons, it was typically a factor of 1.4 from the measured value, and mostly too low."}, "notes": ["The crystal is taken as perfectly ordered, and any mixing of its elements on one kind of site, as in a solid solution, would usually lower the conductivity, and greatly if their masses differ widely.", "The conductivity is a mean over directions, for the perfect lattice as it is at 0 K, whether or not that survives to this temperature.", "The force constants were fitted to the forces in 70 randomly displaced supercells, with Born charges found by perturbation theory with r²SCAN.", "The strongest bonds set the cubic forces' share, which says little of a loosely held atom.", "The carriers' medians are weighted by the heat that each mode carries, and that of the free path needn't be the product of the other two. These medians follow whichever modes still carry the heat, so more scattering can raise them.", "Branches are counted from the lowest at each wavevector.", "The phonons' mesh has 405 wavevectors, and a listed mode's share of the heat is that of all its equivalent wavevectors together. The modes nearest Γ also stand for the longer waves that the mesh misses, so their shares, and those of the lowest frequencies, depend on the mesh.", "Tunnelling between branches is in the conductivity, and is left out of the shares of the heat and of the medians.", "An element's sites are numbered in the order in which the structure lists them.", "Wavevectors q are in the reciprocal axes of the conventional cell.", "The remaining notes are on the crystal's structure and ground state.", "In our tests on compounds of Rh, Ir, Pd, Pt or Au with oxygen or a halogen, the gap in r²SCAN was typically 30 to 50% narrower than HSE06's, which may itself be too wide."], "caution": "Some of these results are doubtful; see the notes after them.", "values": {"conductivity_W_per_m_K": 0.95, "conductivity_by_axis_W_per_m_K": {"a": 0.89, "b": 0.89, "c": 1.1}, "isotopically_pure_conductivity_W_per_m_K": 0.95, "conductivity_in_100_nm_grains_W_per_m_K": 0.79, "conductivity_by_axis_within_one_100_nm_grain_W_per_m_K": {"a": 0.74, "b": 0.74, "c": 0.9}, "frequency_below_which_heat_is_carried_in_100_nm_grains_cm-1": {"50%": 33, "90%": 125}, "percent_of_heat_by_the_lowest_three_branches_in_100_nm_grains": 57, "lattice_thermal_diffusivity_mm2_per_s": 0.59, "isochoric_heat_capacity_MJ_per_m3_K": 1.61, "heat_carriers": {"median_free_path_nm": 16, "median_speed_km_per_s": 1.7, "median_lifetime_ps": 9.0, "percent_of_heat_capacity_that_carries_half_the_heat": 0.64}, "frequency_below_which_heat_is_carried_cm-1": {"50%": 29, "90%": 115}, "percent_of_heat_by_frequency_cm-1": {"0 to 20": 27, "20 to 40": 41, "40 to 60": 12, "60 to 80": 4, "80 to 100": 4, "100 to 120": 3, "120 to 140": 4, "140 to 160": 2, "over 160": 3}, "percent_of_heat_by_branch": {"1": 23, "2": 20, "3": 22, "4": 8, "5": 4, "6": 3, "7 to 60": 20}, "modes_that_carry_the_most_heat": [{"branch": 3, "at": "q = (1/9, 0, 0)", "equivalent_wavevectors": 6, "frequency_cm-1": 22, "speed_km_per_s": 3.4, "lifetime_ps": 21, "percent_of_heat": 8.3}, {"branch": 1, "at": "q = (1/9, 0, 1/5)", "equivalent_wavevectors": 12, "frequency_cm-1": 15, "speed_km_per_s": 1.8, "lifetime_ps": 31, "percent_of_heat": 5.5}, {"branch": 3, "at": "q = (1/9, 0, 1/5)", "equivalent_wavevectors": 12, "frequency_cm-1": 30, "speed_km_per_s": 3.1, "lifetime_ps": 9.0, "percent_of_heat": 4.9}, {"branch": 2, "at": "q = (1/9, 0, 1/5)", "equivalent_wavevectors": 12, "frequency_cm-1": 16, "speed_km_per_s": 1.9, "lifetime_ps": 22, "percent_of_heat": 4.6}, {"branch": 1, "at": "q = (1/9, 0, 0)", "equivalent_wavevectors": 6, "frequency_cm-1": 11, "speed_km_per_s": 1.6, "lifetime_ps": 52, "percent_of_heat": 4.6}, {"branch": 3, "at": "q = (0, 0, 1/5)", "equivalent_wavevectors": 2, "frequency_cm-1": 20, "speed_km_per_s": 3.4, "lifetime_ps": 36, "percent_of_heat": 4.5}, {"branch": 2, "at": "q = (1/9, 0, 0)", "equivalent_wavevectors": 6, "frequency_cm-1": 13, "speed_km_per_s": 2.0, "lifetime_ps": 27, "percent_of_heat": 3.5}, {"branch": 1, "at": "q = (1/9, 1/9, 0)", "equivalent_wavevectors": 6, "frequency_cm-1": 19, "speed_km_per_s": 1.7, "lifetime_ps": 22, "percent_of_heat": 1.5}], "heat_capacity_weighted_anharmonic_linewidth_percent_of_frequency": 5.5, "cubic_forces_at_classical_thermal_displacements_percent_of_harmonic": 23, "four_phonon_percent_of_heat_carrying_phonons_scattering": 14, "tunnelling_percent_of_conductivity": 26}, "structure": {"cell": {"a": 6.807, "c": 11.957}, "sites": [["Na", "2a", 0, 0, 0.25], ["Na", "4f", "1/3", "2/3", 0.5414], ["Rh", "2c", "1/3", "2/3", 0.25], ["Cl", "12i", 0.0573, 0.3801, 0.1343]], "relaxed_in": "r²SCAN", "starting_structure": "a calculated one from the Open Quantum Materials Database"}, "ground_state": {"method": "r²SCAN", "program": "dft", "energy_above_hull_meV_per_atom": 11, "magnetic_order": "none"}, "notes_on_the_results": {"notes": ["The conductivity would be 13% higher without four-phonon scattering, and unchanged in the relaxation-time approximation.", "Our own correction for the longest sound waves, which phono3py's mesh samples poorly, gives 12% of the conductivity.", "The grains' walls are taken to scatter every phonon. The conductivity in grains includes 0.25 W/(m K) of tunnelling, which was calculated again with the walls' scattering added to the modes' widths. The values by axis within one grain include tunnelling.", "Tunnelling isn't calculated again for the mean values without four-phonon scattering and with one isotope of each element, but is held at 0.25 W/(m K).", "By the fitted force constants, the lowest optical mode at Γ is 38 cm⁻¹, with 71% of its kinetic energy on Cl, 16% on Rh and 13% on Na (13% on Na2); and the lowest mode of the waves that double the cell, at A, is 28 cm⁻¹, moving the atoms mostly perpendicular to c, with 58% of its kinetic energy on Cl, 26% on Rh and 16% on Na (10% on Na2). Under 40 cm⁻¹ the fit can be off by tens of cm⁻¹, and can hide a weak instability. A mode can be low because its atoms are heavy, so these shares needn't show which atom is held most loosely.", "At 300 K its phonons are strongly damped. Heat then also shifts their frequencies, which is left out, and can change the value by a third or more.", "A separate calculation of its harmonic spectrum, by frozen waves, found no imaginary mode at its own wavevectors."]}, "run_times": {"this_property": ["Drawing of randomly displaced supercells: 2 s on 4 vCPUs (AMD EPYC).", "r²SCAN single point, 58 runs: from 6 s (80 atoms, 2 k-points) to 17 s (100 atoms, 4 k-points) on 16 vCPUs, summing to 9.5 min.", "r²SCAN single point, 16 runs: from 11 s (60 atoms, 1 k-point) to 20 s (60 atoms, 2 k-points) on 4 vCPUs (AMD EPYC), summing to 4.5 min.", "r²SCAN DFPT permittivity and Born charges with their ground state (20 atoms, 48 k-points, further k-points of its own for the field's response): 15 s on 16 vCPUs (AMD EPYC).", "phono3py and FourPhonon, phonon Boltzmann transport with three-phonon scattering and randomly sampled four-phonon processes, after a fit of force constants to given forces (20 atoms, 405 three-phonon q-points): 5.3 min on 16 vCPUs (AMD EPYC).", "Together these used 4.3 vCPU-hours."]}}